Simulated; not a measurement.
{"formula": "Rb2Y2NpSe6", "space_group": "C2/m", "property": "effective masses", "method": {"name": "r²SCAN+rVV10 without spin–orbit coupling or phonons, as the bare bands' conductivity masses, averaged over each edge's carriers at 300 K", "program": "The DFT code and BoltzTraP2 26.3.1"}, "notes": ["A carrier's mass is the harmonic mean over directions.", "The distance to the next band is the least at one k-point, among the states within 0.1 eV of the edge.", "The masses are averaged over magnetic domains.", "The moments are held in their order, which a real crystal may have lost at 300 K. Another order, even of nearly the same energy, can halve or double a heavy mass.", "Values are capped at 50 mₑ. A heavier mass is only rough, and the interpolation's noise can make it far too light.", "In reality an actinide's 5f bands are much changed by spin–orbit coupling and by correlation, which are left out, so the figures for any edge that is made of them are only a rough guide.", "The remaining notes are on the crystal's structure and ground state.", "A partly filled 5f shell has several states in r²SCAN, and a calculation can end in one that is up to 0.1 eV per atom above the lowest, with another gap and another ranking of the magnetic orders.", "The ground state's moments on neptunium are the spins alone, without the orbital moments that spin–orbit coupling brings. The real moments on neptunium, and their order, may be quite different, or they may vanish.", "r²SCAN puts the filled 5f levels of neptunium too high and the empty ones too low, so the real gap may be much wider than r²SCAN's.", "With spin–orbit coupling a gap in r²SCAN+rVV10 is usually too narrow, so it needn't be nearer the real one than the gap without.", "r²SCAN+rVV10 can choose the wrong magnetic order, or give one to a crystal that really has none."], "caution": "Some of these results are doubtful; see the notes after them.", "values": {"electron_mass_mₑ": 6.1, "electron_masses_by_direction_mₑ": {"along a": 3.5, "along b": 4.9, "normal to the ab plane": "over 50"}, "electron_density_of_states_mass_mₑ": 6.8, "effective_density_of_conduction_states_at_300_K_per_cm3": 4.5e+20, "distance_to_the_next_conduction_band_of_its_spin_eV": 0.0, "hole_mass_mₑ": 5.4, "hole_masses_by_direction_mₑ": {"along b": 2.5, "along a": 6.5, "normal to the ab plane": "over 50"}, "hole_density_of_states_mass_mₑ": 7.6, "effective_density_of_valence_states_at_300_K_per_cm3": 5.2e+20, "distance_to_the_next_valence_band_of_its_spin_eV": 0.03}, "structure": {"cell": {"a": 7.185, "b": 12.439, "c": 8.402, "beta": 106.81}, "sites": [["Rb", "4g", 0, 0.1686, 0], ["Y", "4h", 0, 0.3334, 0.5], ["Np", "2c", 0, 0, 0.5], ["Se", "4i", 0.2638, 0, 0.306], ["Se", "8j", 0.2305, 0.1645, 0.6943]], "relaxed_in": "r²SCAN+rVV10", "starting_structure": "a calculated one from the Alexandria database"}, "ground_state": {"method": "r²SCAN+rVV10", "program": "dft", "energy_above_hull_meV_per_atom": 11, "magnetic_order": "antiferromagnetic"}, "notes_on_the_results": {"notes": ["Electrons: 3.53 mₑ along a, 4.90 along b and 190 normal to the ab plane, with a harmonic mean of 6.09. Their density-of-states mass, with all bands and valleys, is 6.81 mₑ. At the edge's own wavevector, the next band of its spin lies 0.05 eV higher. Among the states within 0.1 eV of the edge, that vertical distance falls to zero.", "Holes: 2.55 mₑ along b, 6.55 along a and 190 normal to the ab plane, with a harmonic mean of 5.45. Their density-of-states mass, with all bands and valleys, is 7.55 mₑ. At the edge's own wavevector, the next band of its spin lies 0.09 eV lower. Among the states within 0.1 eV of the edge, that vertical distance falls to about 0.03 eV.", "HSE06 puts a band edge in another valley, so the masses may differ from these.", "The gap of these bands, 1.47 eV, is well under HSE06's, 2.47, so their edges may be other states than the real ones, or have other shapes.", "The magnetic cell is twice as large as the crystal's primitive cell. That folds the bands, so the next band can be the same one, brought from another wavevector.", "The remaining notes are on the crystal's structure and ground state.", "The spins lie 7.2 Å or more apart and hardly couple, so they would be paramagnetic at all but the lowest temperatures.", "The ground state's band edges weren't searched for again with spin–orbit coupling, so its gap with that may be too wide."], "on_the_method": {"known_error": "We have no test on magnets or on bands as narrow as its electrons' and holes', whose masses depend strongly on the functional, and whose real carriers often hop as small polarons."}}, "run_times": {"this_property": ["r²SCAN+rVV10 single point with band energies, 5 runs (22 atoms, 64 k-points, spin-polarised): from 5.3 min (bands at 34 k-points) to 13 min (bands at 320 k-points) on 16 vCPUs (Intel Xeon), summing to 47 min.", "BoltzTraP2, band interpolation and Boltzmann transport (22 atoms, 20 bands, 342 irreducible k-points): 6 s on 4 vCPUs (Intel Xeon).", "Together these used 13 vCPU-hours."]}}